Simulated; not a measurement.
{"formula": "ZrPdGa", "space_group": "P6_3/mmc", "property": "magnetic ground state among collinear orders", "method": {"name": "r²SCAN", "program": "dft", "known_error": "On metals with no moment on V to Ni or in an f shell in our tests, it told rightly whether a magnet has a net moment or is an antiferromagnet in 4 of 7, gave moments to 7 of 18 that have no magnetic order, and made weak magnets' moments several times too large. Its competing phases and elements may have used any of our builds. Put on one zero, their energies agreed within 0.13 meV per atom in nine of ten, but about one magnetic run in fifty ended in another state."}, "notes": ["The moments are spins alone, and a site's is that within a sphere whose radius is about 0.4 of its atom's shortest bond."], "caution": "Some of these results are doubtful; see the notes after them.", "structure": {"cell": {"a": 4.486, "c": 5.887}, "sites": [["Zr", "2a", 0, 0, 0], ["Pd", "2c", "1/3", "2/3", 0.25], ["Ga", "2d", "1/3", "2/3", 0.75]], "relaxed_in": "r²SCAN", "starting_structure": "a calculated one from the Alexandria database"}, "values": {"magnetic_order": "antiferromagnetic", "kind_of_order_is_decided_in_this_method": false, "net_moment_μB_per_formula_unit": 0.0, "site_moments_μB": {"Zr": [0.18, -0.18]}, "list_of_orders": [{"order": "the ground state's order (spins opposed in half of the Zr–Zr pairs at 2.93 Å and 2/3 at 4.49 Å)", "energy_meV_per_magnetic_atom": -3.8}, {"order": "parallel spins (0.1 μB on Zr)", "energy_meV_per_magnetic_atom": -2.7}, {"order": "spins opposed in half of the Zr–Zr pairs at 2.93 Å and 1/3 at 4.49 Å", "energy_meV_per_magnetic_atom": -2.7}, {"order": "no moments", "energy_meV_per_magnetic_atom": 0}]}, "ground_state": {"method": "r²SCAN", "program": "dft", "energy_above_hull_meV_per_atom": 46}, "notes_on_the_results": {"notes": ["By their coarse meshes of k-points, the list's energies can be several meV off.", "The crystal lies 46 meV per atom above another structure of this formula, one built by analogy with a form of HfPdGe, in space group P2_1/m.", "The magnetic order is undecided, since the lowest states are too close to rank with confidence. The values are for one of them. Spins are opposed in half of the Zr–Zr pairs at 2.94 Å. The spins form (101) layers 1.6 Å apart, two up and two down. Only some starts reach its moments, and DFT often gives such a metal moments that the real one lacks, so this one's may not be real.", "This is the lowest state found from nine collinear starts. The list's distances and energies, per Zr, are from rougher runs with fewer k-points, on the structure relaxed from parallel spins. With the two compared states relaxed and with the full k-points, this state lies 1.4 meV per Zr below the state without moments."]}}